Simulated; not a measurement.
{"formula": "K4Ge(P2S6)2", "space_group": "C2/c", "property": "band gap", "method": {"name": "HSE06, without phonons or spin–orbit coupling, but for the values that name the coupling", "program": "dft", "known_error": "In our tests on 150 semiconductors to which it gave 1 to 4 eV, HSE06 missed the measured gap by 0.3 eV on average, and was up to about 1 eV too narrow in ionic ones."}, "notes": ["HSE06's band edges were sought on its k-mesh, at points where the ground state's bands lie at or near their edges, and where its own levels pointed to a narrower gap. So a place that symmetry doesn't fix is usually taken from those bands, and is only rough.", "Coordinates of k are in the reciprocal axes of the conventional cell."], "values": {"band_gap_eV": 3.16, "gap_type": "indirect", "valence_top_at": "near k = (0.38, 0, −0.61)", "conduction_bottom_at": "near k = (0, 0.18, 0)", "least_direct_gap_eV": 3.22, "least_direct_gap_at": "Γ", "band_gap_with_spin_orbit_eV": 3.16}, "measured": ["Measured on K4GeP4S12 (monoclinic): band gap 3.0 eV (single crystal)."], "structure": {"cell": {"a": 11.992, "b": 7.764, "c": 23.176, "beta": 99.81}, "sites": [["K", "8f", 0.0972, 0.0883, 0.1857], ["K", "8f", 0.1845, 0.4766, 0.545], ["Ge", "4e", 0, 0.541, 0.25], ["P", "8f", 0.0963, 0.2844, 0.8748], ["P", "8f", 0.1494, 0.437, 0.3839], ["S", "8f", 0.0409, 0.2999, 0.4199], ["S", "8f", 0.0678, 0.323, 0.6789], ["S", "8f", 0.0789, 0.2067, 0.9532], ["S", "8f", 0.1444, 0.3748, 0.2918], ["S", "8f", 0.1915, 0.1484, 0.8289], ["S", "8f", 0.1906, 0.0686, 0.5777]], "relaxed_in": "r²SCAN+rVV10", "starting_structure": "a measured one from the Crystallography Open Database"}, "ground_state": {"method": "r²SCAN+rVV10", "program": "dft", "energy_above_hull_meV_per_atom": 0, "band_gap_eV": 2.44, "magnetic_order": "none"}, "notes_on_the_results": {"notes": ["At their nearest, the two edges' k-points lie 0.28 Å⁻¹ apart.", "Spin–orbit coupling doesn't change the gap in r²SCAN on this structure, and so is taken not to change HSE06's."]}, "run_times": {"this_property": ["HSE06 single point with band energies (42 atoms, 9 k-points, bands at 7 k-points): 54 s on 32 vCPUs (AMD EPYC).", "r²SCAN single point, 2 runs (42 atoms): 11 s (12 k-points) and 46 s (48 k-points) on 16 vCPUs.", "r²SCAN single point with band energies, 3 runs (42 atoms, 12 k-points): from 13 s (bands at 15 k-points) to 69 s (bands at 39 k-points) on 16 vCPUs, summing to 2.0 min.", "r²SCAN+SOC single point with band energies (42 atoms, 12 k-points, with a search for the band edges over many further k-points): 42 s on 16 vCPUs (AMD EPYC).", "Together these used 88 vCPU-minutes.", "Of these, the runs added for a study of the band edges with spin–orbit coupling (methods run: r²SCAN, r²SCAN+SOC) used 59 vCPU-minutes.", "A calculation may also rest on runs that weren't added for it."]}}